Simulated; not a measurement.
{"formula": "C2H6N8O5", "space_group": "P-1", "property": "electric field gradients and quadrupole couplings", "method": {"name": "r²SCAN+rVV10", "program": "dft", "known_error": "In our tests on 74 crystals, 83 quadrupole couplings of various elements lay typically 10% from the measured ones, and within 25% four times in five, though small ones can be far off."}, "notes": ["The gradients are for atoms at rest. Vzz is the tensor's principal value of largest size. A coupling is the size of eQVzz/h, for the isotope's tabulated quadrupole moment Q (Stone, IAEA, INDC(NDS)-0833, 2021). A site's number counts its element's sites in the structure's order.", "Our tests had no ²H, and no ¹⁴N in a molecule. Where water or a CH₃, NH₃ or NH₄ group turns, a measured coupling is an average, and can be far smaller.", "The remaining notes are on the crystal's structure and ground state.", "In a crystal of molecules, the gap in r²SCAN+rVV10 was typically 35 to 45% narrower than by G₀W₀ in our tests."], "caution": "Some of these results are doubtful; see the notes after them.", "structure": {"cell": {"a": 5.631, "b": 7.576, "c": 9.452, "alpha": 79.33, "beta": 88.4, "gamma": 77.42}, "sites": [["C", "2i", 0.0849, 0.2455, 0.4111], ["C", "2i", 0.1445, 0.1624, 0.5504], ["H", "2i", 0.0751, 0.7854, 0.9767], ["H", "2i", 0.1743, 0.2297, 0.3108], ["H", "2i", 0.1977, 0.3521, 0.8889], ["H", "2i", 0.297, 0.06, 0.6], ["H", "2i", 0.3313, 0.1563, -0.0012], ["H", "2i", 0.3301, 0.3623, 0.0462], ["O", "2i", 0.0159, 0.2877, 0.0712], ["O", "2i", 0.2577, 0.8979, 0.0408], ["O", "2i", 0.3717, 0.92, 0.2539], ["O", "2i", 0.4128, 0.7675, 0.706], ["O", "2i", 0.4538, 0.4944, 0.1508], ["N", "2i", 0.0427, 0.7628, 0.3709], ["N", "2i", 0.0492, 0.7949, 0.2227], ["N", "2i", 0.1311, 0.6357, 0.5814], ["N", "2i", 0.2122, 0.6369, 0.4488], ["N", "2i", 0.2335, 0.2891, 0.995], ["N", "2i", 0.2339, 0.8724, 0.1769], ["N", "2i", 0.264, 0.5152, 0.6937], ["N", "2i", 0.4105, 0.6032, 0.7484]], "relaxed_in": "r²SCAN+rVV10", "starting_structure": "a measured one from the Crystallography Open Database"}, "values": {"sites": {"C1": {"Vzz_1e21_V_per_m2": -3.04, "asymmetry": 0.07}, "C2": {"Vzz_1e21_V_per_m2": -3.03, "asymmetry": 0.14}, "H1": {"Vzz_1e21_V_per_m2": 2.61, "asymmetry": 0.28, "isotope": "2H", "quadrupole_coupling_size_MHz": 0.18, "highest_NQR_line_MHz": 0.147}, "H2": {"Vzz_1e21_V_per_m2": 2.86, "asymmetry": 0.07, "isotope": "2H", "quadrupole_coupling_size_MHz": 0.198, "highest_NQR_line_MHz": 0.152}, "H3": {"Vzz_1e21_V_per_m2": 2.76, "asymmetry": 0.09, "isotope": "2H", "quadrupole_coupling_size_MHz": 0.191, "highest_NQR_line_MHz": 0.148}, "H4": {"Vzz_1e21_V_per_m2": 2.84, "asymmetry": 0.09, "isotope": "2H", "quadrupole_coupling_size_MHz": 0.197, "highest_NQR_line_MHz": 0.152}, "H5": {"Vzz_1e21_V_per_m2": 2.84, "asymmetry": 0.08, "isotope": "2H", "quadrupole_coupling_size_MHz": 0.196, "highest_NQR_line_MHz": 0.151}, "H6": {"Vzz_1e21_V_per_m2": 2.36, "asymmetry": 0.08, "isotope": "2H", "quadrupole_coupling_size_MHz": 0.163, "highest_NQR_line_MHz": 0.126}, "O1": {"Vzz_1e21_V_per_m2": 26.0, "asymmetry": 0.73, "isotope": "17O", "quadrupole_coupling_size_MHz": 16.1, "highest_NQR_line_MHz": 4.45}, "O2": {"Vzz_1e21_V_per_m2": 22.5, "asymmetry": 0.47, "isotope": "17O", "quadrupole_coupling_size_MHz": 13.9, "highest_NQR_line_MHz": 4.01}, "O3": {"Vzz_1e21_V_per_m2": 20.7, "asymmetry": 0.94, "isotope": "17O", "quadrupole_coupling_size_MHz": 12.8, "highest_NQR_line_MHz": 3.43}, "O4": {"Vzz_1e21_V_per_m2": 21.1, "asymmetry": 0.88, "isotope": "17O", "quadrupole_coupling_size_MHz": 13.1, "highest_NQR_line_MHz": 3.53}, "O5": {"Vzz_1e21_V_per_m2": 21.9, "asymmetry": 0.65, "isotope": "17O", "quadrupole_coupling_size_MHz": 13.6, "highest_NQR_line_MHz": 3.8}, "N1": {"Vzz_1e21_V_per_m2": -6.02, "asymmetry": 0.57, "Vzz_axis": "at 89° to its shortest bond (to N)", "isotope": "14N", "quadrupole_coupling_size_MHz": 2.97, "highest_NQR_line_MHz": 2.65}, "N2": {"Vzz_1e21_V_per_m2": 12.2, "asymmetry": 0.62, "Vzz_axis": "at 39° to its shortest bond (to N)", "isotope": "14N", "quadrupole_coupling_size_MHz": 6.02, "highest_NQR_line_MHz": 5.44}, "N3": {"Vzz_1e21_V_per_m2": -6.07, "asymmetry": 0.51, "Vzz_axis": "at 87° to its shortest bond (to N)", "isotope": "14N", "quadrupole_coupling_size_MHz": 3.0, "highest_NQR_line_MHz": 2.64}, "N4": {"Vzz_1e21_V_per_m2": 8.14, "asymmetry": 0.77, "Vzz_axis": "at 38° to its shortest bond (to N)", "isotope": "14N", "quadrupole_coupling_size_MHz": 4.02, "highest_NQR_line_MHz": 3.79}, "N5": {"Vzz_1e21_V_per_m2": 8.8, "asymmetry": 0.13, "Vzz_axis": "towards a neighbouring O", "isotope": "14N", "quadrupole_coupling_size_MHz": 4.35, "highest_NQR_line_MHz": 3.4}, "N6": {"Vzz_1e21_V_per_m2": 0.98, "asymmetry": 0.35, "Vzz_axis": "at 27° to its shortest bond (to O)", "isotope": "14N", "quadrupole_coupling_size_MHz": 0.486, "highest_NQR_line_MHz": 0.407}, "N7": {"Vzz_1e21_V_per_m2": 12.4, "asymmetry": 0.72, "Vzz_axis": "at 40° to its shortest bond (to N)", "isotope": "14N", "quadrupole_coupling_size_MHz": 6.12, "highest_NQR_line_MHz": 5.69}, "N8": {"Vzz_1e21_V_per_m2": 0.97, "asymmetry": 0.15, "Vzz_axis": "at 18° to its shortest bond (to O)", "isotope": "14N", "quadrupole_coupling_size_MHz": 0.481, "highest_NQR_line_MHz": 0.379}}}, "ground_state": {"method": "r²SCAN+rVV10", "program": "dft", "energy_above_hull_meV_per_atom": 690, "magnetic_order": "none"}, "notes_on_the_results": {"notes": ["By Löwdin's projections, N2's p orbital along the axis of Vzz holds 0.88 electrons, and the two across it 1.43 each on average; N5's p orbital along the axis of Vzz holds 1.00 electrons, and the two across it 1.42 each on average; N7's p orbital along the axis of Vzz holds 0.87 electrons, and the two across it 1.43 each on average. These counts move charge from anions to cations, so they compare only between sites with like neighbours, and to about 0.03 electron. In our tests such counts followed large changes of a gradient, but not always those of about 10%.", "Where the asymmetry is near 1, Vzz's sign and axis say little.", "The remaining notes are on the crystal's structure and ground state.", "Its volume ends 5% smaller than in the measured structure from which it began. The calculation leaves out thermal and zero-point expansion."]}, "run_times": {"this_property": ["r²SCAN+rVV10 single point with electric field gradients (42 atoms, 112 k-points): 17 s on 16 vCPUs (AMD EPYC).", "r²SCAN+rVV10 single point (42 atoms, 112 k-points): 31 s on 16 vCPUs (AMD EPYC).", "Together these used 13 vCPU-minutes."]}}